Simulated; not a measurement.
{"formula": "NaClO4·H2O", "space_group": "C2/c", "property": "dielectric response", "method": {"name": "r²SCAN perturbation theory, at 0 K", "program": "dft"}, "notes": ["Harmonic stretches of bonds to H lie several per cent above the real ones.", "Any group that turns in the real crystal, and would add to the static permittivity, is held here in one orientation.", "The indices and the reflectance, at normal incidence, hold well below the gap and above the vibrations, and the polarisability is by Clausius and Mossotti's relation. A single permittivity is a mean over directions, and the single index and the reflectance follow from the mean electronic permittivity. The principal indices are listed lowest first, and the birefringence is their spread.", "Tensors have x along a and y in the plane of a and b, and a Born tensor is that of the atom at its site's listed position, with a row for each direction of the field. An element's sites are numbered in the structure's order.", "The listed frequencies are harmonic, at Γ and transverse, with each degenerate set given once. Stability away from Γ wasn't calculated.", "The remaining notes are on the crystal's structure and ground state.", "The gap in r²SCAN is typically 20 to 30% too narrow, by our tests."], "caution": "Some of these results are doubtful; see the notes after them.", "values": {"static_permittivity": 4.8, "electronic_permittivity": 2.06, "ionic_permittivity": 2.74, "refractive_index": 1.43, "principal_refractive_indices": [1.418, 1.441, 1.446], "birefringence": 0.028, "reflectance_below_the_gap": 0.032, "electronic_polarisability_Å3_per_formula_unit": 6.77, "static_permittivity_tensor": [[4.16, 0, 0.45], [0, 5.69, 0], [0.45, 0, 4.56]], "electronic_permittivity_tensor": [[2.03, 0, -0.03], [0, 2.08, 0], [-0.03, 0, 2.07]], "born_charges_e": [{"site": "Na1", "mean": 1.13, "tensor": [[1.09, 0.13, -0.14], [0.01, 1.06, 0.01], [0.02, 0.09, 1.23]]}, {"site": "Na2", "mean": 1.13, "tensor": [[1.19, 0, -0.09], [0, 1.28, 0], [0.03, 0, 0.93]]}, {"site": "H1", "mean": 0.47, "tensor": [[0.4, 0.01, -0.01], [0.05, 0.5, -0.03], [-0.07, -0.02, 0.52]]}, {"site": "H2", "mean": 0.51, "tensor": [[0.43, -0.08, -0.09], [-0.09, 0.54, 0.2], [-0.11, 0.33, 0.55]]}, {"site": "Cl", "mean": 3.22, "tensor": [[3.15, -0.04, -0.04], [0.06, 3.21, 0.18], [-0.02, 0.05, 3.29]]}, {"site": "O1", "mean": -1.13, "tensor": [[-0.98, 0.43, -0.11], [0.48, -1.53, 0.37], [-0.15, 0.41, -0.87]]}, {"site": "O2", "mean": -1.08, "tensor": [[-0.93, 0.46, -0.1], [0.45, -1.54, 0.23], [-0.11, 0.27, -0.77]]}, {"site": "O3", "mean": -0.88, "tensor": [[-0.87, 0.04, 0.01], [0.01, -0.84, -0.11], [0.03, -0.19, -0.94]]}, {"site": "O4", "mean": -1.17, "tensor": [[-0.69, 0.07, 0.05], [0.06, -0.83, -0.1], [0.01, -0.03, -2.0]]}, {"site": "O5", "mean": -1.07, "tensor": [[-1.66, -0.02, 0.42], [0, -0.69, -0.02], [0.41, 0.01, -0.86]]}], "infrared_active_frequencies_cm-1": [46, 54, 58, 61, 66, 79, 83, 89, 101, 107, 129, 144, 169, 171, 173, 193, 202, 206, 208, 216, 219, 245, 269, 272, 386, 397, 443, 444, 476, 478, 555, 561, 605, 612, 612, 626, 627, 629, 651, 670, 961, 961, 1091, 1092, 1120, 1134, 1136, 1156, 1644, 1645, 3634, 3634, 3746, 3756], "permittivity_that_each_adds": [0.01, 0.17, 0.31, 0.04, 0.0, 0.04, 0.0, 0.41, 0.07, 0.04, 0.14, 0.01, 0.16, 0.1, 0.05, 0.05, 0.0, 0.16, 0.01, 0.09, 0.07, 0.06, 0.02, 0.0, 0.14, 0.12, 0.0, 0.0, 0.0, 0.0, 0.0, 0.08, 0.06, 0.01, 0.04, 0.0, 0.0, 0.02, 0.03, 0.01, 0.0, 0.0, 0.07, 0.0, 0.01, 0.06, 0.06, 0.01, 0.01, 0.0, 0.0, 0.0, 0.0, 0.0], "other_optical_frequencies_cm-1": [31, 47, 49, 50, 62, 73, 75, 88, 94, 101, 122, 135, 136, 161, 168, 176, 194, 207, 212, 216, 249, 379, 386, 444, 445, 474, 480, 588, 594, 609, 619, 624, 627, 628, 641, 691, 694, 960, 961, 1086, 1107, 1116, 1139, 1168, 1170, 1638, 1640, 3629, 3631, 3746, 3751], "highest_polar_longitudinal_frequency_cm-1": 3759}, "structure": {"cell": {"a": 15.365, "b": 5.502, "c": 10.93, "beta": 109.79}, "sites": [["Na", "4c", 0.25, 0.25, 0], ["Na", "4e", 0, 0.5392, 0.25], ["H", "8f", 0.1072, 0.426, 0.5187], ["H", "8f", 0.1467, 0.3082, 0.422], ["Cl", "8f", 0.1274, 0.0262, 0.1962], ["O", "8f", 0.068, 0.1814, 0.6459], ["O", "8f", 0.0758, 0.2485, 0.1554], ["O", "8f", 0.1274, 0.4638, 0.4461], ["O", "8f", 0.1611, 0.0158, 0.3377], ["O", "8f", 0.2044, 0.0183, 0.1493]], "relaxed_in": "r²SCAN", "starting_structure": "a measured one from the Crystallography Open Database"}, "ground_state": {"method": "r²SCAN", "program": "dft", "energy_above_hull_meV_per_atom": 46, "magnetic_order": "none"}, "notes_on_the_results": {"notes": ["Of the 2.74 that the ions add to the mean permittivity, 0.41 comes from the vibration at 89 cm⁻¹ (kinetic energy 45% O and 41% Na) and 0.31 from that at 58 cm⁻¹ (88% O). The lowest vibration that adds 0.1 or more is at 54 cm⁻¹ (69% O and 24% Cl), and adds 0.17. The polar vibrations' mean frequency, weighted by what each adds and taken over inverse squares, is 102 cm⁻¹.", "The lowest optical vibration's kinetic energy is 68% O, 20% Cl and 11% Na, and the highest one's 94% H.", "The lowest vibration at Γ, at 31 cm⁻¹, is too near zero to tell whether the crystal would distort.", "The structure's symmetry forbids piezoelectricity."], "on_the_method": {"known_error": "In our tests against measurements, in r²SCAN, electronic permittivities of main-group and closed-shell compounds were typically 4% too high (65 crystals), and static ones under 20 were 4% off (85, mostly measured at room temperature), but no tested crystal was molecular or hydrogen-bonded."}}, "run_times": {"this_property": ["r²SCAN DFPT Γ-point phonons, permittivity and Born charges with their ground state (36 atoms, 24 k-points, further k-points of its own for the field's response): 85 s on 16 vCPUs (AMD EPYC)."]}}